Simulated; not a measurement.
{"formula": "Na2YbMoO4(PO4)", "space_group": "Ibca", "property": "refractive index and optical absorption", "method": {"name": "r²SCAN by independent particles, moved to HSE06's gap, without excitons, local fields, phonons or spin–orbit coupling", "program": "dft", "known_error": "We have no test on compounds of ytterbium, and in our tests on 54 other crystals with direct gaps over 1.2 eV, it missed the refractive index measured below the gap by 3% on average."}, "notes": ["Spin–orbit coupling, which is left out, splits a partly filled f shell, and may change the gap and this spectrum markedly.", "The onsets share the error of HSE06's gap. We have no test on such magnets, and in our tests on 44 magnetic insulators of 3d metals HSE06 missed the measured gap by 0.7 eV on average.", "Coordinates of k are in the reciprocal axes of the conventional cell.", "The remaining notes are on the crystal's structure and ground state.", "r²SCAN binds trivalent Yb too weakly, by about 0.6 eV for each Yb atom beyond its usual error, and divalent YbCl₂ by 0.4, in our tests against measurement. It also puts Yb's filled 4f levels too high, which narrows the gap of a compound of divalent Yb or closes it.", "Beside the open 4f shell of trivalent Ce, Eu or Yb, the gap in r²SCAN usually opens at the 4f levels, and was 4 to 8 times too narrow in our tests on five oxides.", "With spin–orbit coupling a gap in r²SCAN is usually too narrow, so it needn't be nearer the real one than the gap without.", "r²SCAN can choose the wrong magnetic order, or give one to a crystal that really has none."], "caution": "Some of these results are doubtful; see the notes after them.", "structure": {"cell": {"a": 6.806, "b": 12.002, "c": 17.918}, "sites": [["Na", "16f", 0.0085, 0.0577, 0.1535], ["Yb", "8d", 0.25, 0.3217, 0], ["Mo", "8e", 0, 0.25, 0.3231], ["P", "8d", 0.25, 0.0686, 0], ["O", "16f", 0.0422, 0.1302, 0.7694], ["O", "16f", 0.0737, 0.1487, 0.0079], ["O", "16f", 0.2116, 0.2256, 0.3797], ["O", "16f", 0.2375, 0.0078, 0.5684]], "relaxed_in": "r²SCAN", "starting_structure": "a calculated one from the Materials Project"}, "values": {"refractive_index_at_long_wavelengths": 1.64, "electronic_permittivity": 2.69, "refractive_index_at_589_nm": 1.65, "refractive_index_at_589_nm_by_polarisation": {"along a": 1.63, "along b": 1.68, "along c": 1.65}, "birefringence_at_long_wavelengths": 0.041, "birefringence_at_589_nm": 0.044, "abbe_number": 68, "onset_of_direct_absorption_at_1_per_μm_eV": 5.0, "onset_above_band_gap_eV": 0.02, "onset_of_direct_absorption_at_10_per_μm_eV": 8.73, "direct_absorption_at_589_nm_per_μm": 0, "efficiency_of_an_ideal_solar_cell_0.5_μm_thick_by_direct_absorption_percent": 0.0}, "ground_state": {"method": "r²SCAN", "program": "dft", "energy_above_hull_meV_per_atom": 14, "magnetic_order": "ferromagnetic", "kind_of_order_is_decided_in_this_method": false}, "notes_on_the_results": {"notes": ["The shift to HSE06's gap, of 3.95 eV, is probably set by d or f levels. It would then be false for the other transitions, and this spectrum far from the real one.", "Every transition is moved up by 3.95 eV, which makes the least direct gap 4.99 eV, as in HSE06. That is also its band gap.", "The transition across r²SCAN's least direct gap, at the zone-boundary point k = (0, 0, 1), is forbidden or nearly so: its Kane energy 2|p|²/m is under 0.01 eV. No transition at that point up to 3.0 eV higher has a mean Kane energy of 1 eV.", "Some polarisation reaches 1 per μm at 4.99 eV, but from 5.27 to 5.44 eV none does, and only at 5.48 eV do they all. By axis, it is first reached at 5.07 eV along a, 4.99 eV along b and 5.48 eV along c. In between, the strongest absorption falls back to 0.00 per μm, at 5.37 eV.", "Up to 12 eV, the mean ε₂, smoothed by 0.1 eV, has peaks of 0.35 at 5.6 eV and 4.4 at 9.3 eV.", "The shift exceeds the gap that it corrects, so the strength of the absorption near the edge is uncertain. Where that absorption is strong, the index is uncertain too, even at long wavelengths. In a magnet one shift for all transitions is crude, and those within an ion's own shell, which colour many such crystals, are missing. r²SCAN misplaces the f levels of Yb, so the transitions from or to them are unreliable.", "A weaker band lies below the main absorption, and the onset at 1 per μm may be either's.", "The remaining notes are on the crystal's structure and ground state.", "The magnetic order is undecided, since the lowest states are too close to rank with confidence.", "The ground state's band edges weren't searched for again with spin–orbit coupling, so its gap with that may be too wide."]}, "run_times": {"this_property": ["HSE06 single point with band energies (52 atoms, 12 k-points, bands at 4 k-points, spin-polarised): 19 min on 32 vCPUs (AMD EPYC).", "r²SCAN single point with independent-particle optics, 2 runs (52 atoms, 72 k-points, spin-polarised): 2.2 min (1 k-point for the optics, 106 empty bands) and 48 min (196 empty bands, k·p interpolation between the k-points) on 16 vCPUs (AMD EPYC).", "Together these used 24 vCPU-hours."]}}